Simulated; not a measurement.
{"formula": "LaCoZn", "space_group": "C2/m", "property": "plasma frequency and Fermi velocity", "method": {"name": "r²SCAN", "program": "The DFT code and BoltzTraP2 26.3.1", "known_error": "In our tests on 28 metals, its plasma frequencies missed the measured ones by 13% in the median and were mostly too high, most of all in the magnets Fe and FeSn, at 1.7 and 2.6 times the measured."}, "notes": ["BoltzTraP2 interpolated the bands from 1865 irreducible k-points. The sums over the Fermi surface are at 300 K, without spin–orbit coupling. The plasma frequency is Drude's, unscreened. All electrons are taken to have one mean free path λ, which isn't calculated. Correlations that make electrons heavier are left out.", "These are the figures of the magnetic order that is given, and can change much with that order.", "The remaining notes are on the crystal's structure and ground state.", "r²SCAN puts the magnetic metals Cr, Fe and Co too low in energy beside many of their compounds, so one that has been made can seem unstable, most of all where that element is among its competing phases.", "r²SCAN can give a metal moments that are too large, or that the real one lacks, and can choose the wrong order."], "values": {"plasma_frequency_eV": 2.03, "rms_fermi_velocity_1e5_m_per_s": 2.2, "resistivity_times_mean_free_path_1e-16_ohm_m2": 28.2, "lowest_plasma_frequency_eV": 1.52, "highest_plasma_frequency_eV": 2.32, "resistivity_times_mean_free_path_along_best_axis_1e-16_ohm_m2": 21.1, "resistivity_times_mean_free_path_along_worst_axis_1e-16_ohm_m2": 45.6}, "structure": {"cell": {"a": 12.067, "b": 4.14, "c": 5.135, "beta": 104.19}, "sites": [["La", "4i", 0.115, 0, 0.314], ["Co", "4i", 0.2154, 0, 0.9116], ["Zn", "4i", 0.4066, 0, 0.2197]], "relaxed_in": "r²SCAN", "starting_structure": "a calculated one from the Open Quantum Materials Database"}, "ground_state": {"method": "r²SCAN", "program": "dft", "energy_above_hull_meV_per_atom": 61, "magnetic_order": "antiferromagnetic"}, "notes_on_the_results": {"notes": ["The plasma frequency is 2.32 eV at 8° from the normal to the ab plane, 2.17 along b and 1.52 at 8° from a, with a root mean square of 2.03. On their own k-mesh, these sums have 0.68 states per eV and atom at the Fermi level.", "The resistivity times λ is 21.1 × 10⁻¹⁶ Ω m² at 9° from the normal to the ab plane, 27.1 along b and 45.6 at 9° from a, with a harmonic mean of 28.2."]}, "run_times": {"this_property": ["r²SCAN single point with band energies, 9 runs (12 atoms, 384 k-points, spin-polarised): from 37 s (bands at 111 k-points) to 79 s (bands at 320 k-points) on 16 vCPUs (AMD EPYC), summing to 9.8 min.", "BoltzTraP2, band interpolation and Boltzmann transport, 4 runs (12 atoms, 16 bands): from 8 s (111 irreducible k-points) to 24 s (1,865 irreducible k-points) on 4 vCPUs (Intel Xeon), summing to 48 s.", "Together these used 2.7 vCPU-hours."]}}